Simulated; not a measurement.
{"formula": "Ti5Ni2Zn4", "space_group": "Pbam", "property": "magnetic ground state among collinear orders", "method": {"name": "r²SCAN", "program": "dft", "known_error": "On metals with no moment on V to Ni or in an f shell in our tests, it told rightly whether a magnet has a net moment or is an antiferromagnet in 4 of 7, gave moments to 7 of 18 that have no magnetic order, and made weak magnets' moments several times too large. Its competing phases and elements may have used any of our builds. Put on one zero, their energies agreed within 0.13 meV per atom in nine of ten, but about one magnetic run in fifty ended in another state."}, "notes": ["The moments are spins alone, and a site's is that within a sphere whose radius is about 0.4 of its atom's shortest bond.", "A label such as Ti1 counts that element's sites, in the structure's order.", "r²SCAN can give a metal moments that are too large, or that the real one lacks, and can choose the wrong order."], "caution": "Some of these results are doubtful; see the notes after them.", "structure": {"cell": {"a": 6.802, "b": 15.744, "c": 2.984}, "sites": [["Ti", "2a", 0, 0, 0], ["Ti", "4g", 0.1337, 0.4234, 0], ["Ti", "4g", 0.2441, 0.7187, 0], ["Ni", "4h", 0.0472, 0.3063, 0.5], ["Zn", "4h", 0.0652, 0.8496, 0.5], ["Zn", "4h", 0.2048, 0.5708, 0.5]], "relaxed_in": "r²SCAN", "starting_structure": "a calculated one from the Alexandria database"}, "values": {"magnetic_order": "ferromagnetic", "kind_of_order_is_decided_in_this_method": false, "net_moment_μB_per_formula_unit": 1.72, "magnetisation_T": 0.13, "site_moments_μB": {"Ti1": 0.71, "Ti2": 0.39, "Ti3": -0.1}, "spin_polarisation_at_fermi_level_percent": -8, "list_of_orders": [{"order": "parallel spins", "energy_meV_per_magnetic_atom": 0}, {"order": "spins opposed in none of the Ti1–Ti2 pairs at 2.77 Å, all of the Ti1–Ti1 pairs at 2.98 Å, none of the Ti2–Ti2 pairs at 3.02 Å, all at 6.43 Å and all of the Ti1–Ti2 pairs at 6.73 Å", "energy_meV_per_magnetic_atom": 1.1}, {"order": "spins opposed in none of the Ti1–Ti2 pairs at 2.77 Å, all of the Ti1–Ti1 pairs at 2.98 Å, none of the Ti2–Ti2 pairs at 3.02 Å, none at 6.43 Å and none of the Ti1–Ti2 pairs at 6.73 Å", "energy_meV_per_magnetic_atom": 1.2}, {"order": "spins opposed in all of the Ti1–Ti2 pairs at 2.77 Å, all of the Ti1–Ti1 pairs at 2.98 Å, none of the Ti2–Ti2 pairs at 3.02 Å, none at 6.43 Å and all of the Ti1–Ti2 pairs at 6.73 Å (0.2 μB on Ti)", "energy_meV_per_magnetic_atom": 46}]}, "ground_state": {"method": "r²SCAN", "program": "dft", "energy_above_hull_meV_per_atom": 0}, "notes_on_the_results": {"notes": ["By their coarse meshes of k-points, the list's energies can be several meV off.", "The polarisation is averaged over about 0.1 eV, and is negative since it favours the minority spin.", "The magnetic order is undecided, since the lowest states are too close to rank with confidence. One of them has opposed spins and no net moment, and the values are for another.", "No state is clearly lower than this one, of those found from 23 collinear starts. The list's distances and energies, per magnetic atom, are from rougher runs with fewer k-points, on the structure relaxed from parallel spins. With the two compared states relaxed and with the full k-points, the best other state lies 0.5 meV per magnetic atom lower. That is so slight that parallel spins are shown by convention. The list leaves out further states, from +2.3 up. The atoms that count as magnetic here are 3/5 of the Ti."]}}